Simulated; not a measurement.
{"formula": "Ti3AsN", "space_group": "Cmcm", "property": "optical response and colour of a metal", "method": {"name": "r²SCAN", "program": "dft", "known_error": "In our tests on 21 metals, its reflectance near 633 nm missed the measured one by 4 percentage points in the median, but by 19 to 28 in copper, TiN and AuAl₂, and in an earlier test by 38 in VN."}, "notes": ["The spectrum is that of independent particles, without local fields or spin–orbit coupling. The free electrons' damping isn't calculated, but taken as 0.1 eV. The transitions between bands are smeared by 0.1 eV, and their lifetimes, which would smooth peaks and dips, are left out.", "A reflectance is a flat surface's at normal incidence, and the colour is that of its mirror reflection in daylight. They and ε are means over polarisations. The film is free-standing and has that mean ε, and the sunlight is AM1.5G. The sphere is far smaller than the wavelength, and a value for a range is a mean over photon energy.", "The lowest plasmon is taken as the first energy at which ε₁ rises through zero with an ε₂ under 2, or under 5 if that zero is sharp. The strongest peak of energy loss can lie far higher. Over 8 eV ε₁ often grazes zero, so the plasmon can be many eV wide, and another zero could have counted. Its energy hasn't been tested against measurement."], "structure": {"cell": {"a": 3.248, "b": 10.305, "c": 7.915}, "sites": [["Ti", "4c", 0, 0.0533, 0.25], ["Ti", "8f", 0, 0.3706, 0.0517], ["As", "4c", 0, 0.745, 0.25], ["N", "4a", 0, 0, 0]], "relaxed_in": "r²SCAN", "starting_structure": "a calculated one, made by putting other elements into a structure from the Materials Project or the Crystallography Open Database and relaxing it with the learned potential PET-OMat"}, "values": {"unscreened_plasma_energy_of_free_electrons_eV": 2.79, "least_unscreened_plasma_energy_over_polarisations_eV": 2.19, "polarisation_of_plasmon_and_onset": "along c", "lowest_plasmon_eV": 20.12, "interband_onset_eV": null, "reflectance_percent": {"450 nm": 48, "550 nm": 54, "633 nm": 56, "650 nm": 56}, "permittivity_at_633_nm": {"ε1": -2.1, "ε2": 21}, "interband_ε2": {"0.5 eV": 63, "0.75 eV": 50, "1 eV": 39, "1.25 eV": 35, "1.5 eV": 30, "2 eV": 20, "3 eV": 12, "5 eV": 12}, "plasmonic_quality_−ε1/ε2_at_633_nm": 0.1, "colour_CIELAB": {"L*": 78, "a*": 1, "b*": 6, "C*": 6}, "sunlight_absorbed_by_an_opaque_piece_percent": 43, "daylight_through_a_10_nm_film_percent": 26, "width_of_hyperbolic_range_eV": 0.0, "absorption_of_a_small_sphere_in_water_um2_per_um3": {"400 to 700 nm": 17, "700 to 1350 nm": 4.6}, "mean_interband_ε2_from_800_to_2500_nm": 42}, "ground_state": {"method": "r²SCAN", "program": "dft", "energy_above_hull_meV_per_atom": 0, "magnetic_order": "none"}, "notes_on_the_results": {"notes": ["The free electrons' plasma energy is 2.79 eV (2.9 along a, 2.2 along b and 3.2 along c). The plasmon is given for light polarised along c, where the crystal conducts best. That polarisation's ε₁ first rises through zero at 0.74 eV, but with an ε₂ of 43 that is too damped to count as a plasmon. The lowest zero that is sharp, or has little loss, is the plasmon at 20.12 eV.", "Up to 8 eV, the mean ε₂ of the transitions between bands has a local peak of 13 at 5.1 eV. For light polarised along c, the ε₂ of the transitions between bands is already over 1 at 0.3 eV, the lowest energy that is looked at, so no onset is given. A clear window, in which it stays under 1 just above the plasmon, is looked for only where the plasmon lies under 5 eV.", "At 633 nm, depending on the polarisation, it reflects 56% along a, 54% along b and 59% along c, a contrast of 5 points.", "Between 0.5 and 5 eV, a small sphere of it in water absorbs with its most prominent peak at 3.52 eV, where its cross-section for each volume is 37 μm² per μm³ and ε is −0.83 + 9.1i for the polarisation that absorbs most. The sphere's plasmon needs ε₁ near −3.5 and a small ε₂.", "From 5.08 eV to 6.22 eV, ε₁ is negative for one polarisation and positive for another, and that is the widest of several such stretches. But to count as hyperbolic it has to be larger in size than ε₂ in both, and no such range is 0.05 eV wide. Within that stretch it comes nearest at 5.57 eV, where ε is 1.8 + 8.0i along a, −1.9 + 8.2i along b and −0.22 + 8.9i along c."]}, "run_times": {"this_property": ["r²SCAN single point with independent-particle optics (10 atoms, 432 k-points, 72 empty bands, k·p interpolation between the k-points): 35 min on 4 vCPUs (AMD EPYC)."]}}